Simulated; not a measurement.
{"formula": "K2BaP2O7", "space_group": "R32", "property": "refractive index and optical absorption", "method": {"name": "r²SCAN by independent particles, moved to HSE06's gap, without excitons, local fields, phonons or spin–orbit coupling", "program": "dft", "known_error": "In our tests on 54 crystals with direct gaps over 1.2 eV, it missed the refractive index measured below the gap by 3% on average, while Abbe numbers were about a quarter too high, and absorption near the edge was often only half the measured."}, "notes": ["The onsets share the error of HSE06's gap. In our tests on 19 crystals other than halides to which it gave over 6 eV, HSE06 missed the measured gap, mostly an edge of absorption, by 0.65 eV on average, and was usually too narrow.", "The remaining notes are on the crystal's structure and ground state.", "The gap in r²SCAN is typically 20 to 30% too narrow, by our tests."], "values": {"refractive_index_at_long_wavelengths": 1.54, "electronic_permittivity": 2.37, "refractive_index_at_589_nm": 1.55, "refractive_index_at_589_nm_by_polarisation": {"across c": 1.55, "along c": 1.54}, "birefringence_at_long_wavelengths": 0.01, "birefringence_at_589_nm": 0.01, "abbe_number": 73, "onset_of_direct_absorption_at_1_per_μm_eV": 7.32, "onset_above_band_gap_eV": 1.08, "onset_of_direct_absorption_at_10_per_μm_eV": 8.13, "direct_absorption_at_589_nm_per_μm": 0, "efficiency_of_an_ideal_solar_cell_0.5_μm_thick_by_direct_absorption_percent": 0.0}, "structure": {"cell": {"a": 5.672, "c": 22.648}, "sites": [["K", "6c", 0, 0, 0.1912], ["Ba", "3a", 0, 0, 0], ["P", "6c", 0, 0, 0.4288], ["O", "3b", 0, 0, 0.5], ["O", "18f", 0.04, 0.2779, 0.5872]], "relaxed_in": "r²SCAN", "starting_structure": "a calculated one from the Alexandria database"}, "ground_state": {"method": "r²SCAN", "program": "dft", "energy_above_hull_meV_per_atom": 71, "magnetic_order": "none"}, "notes_on_the_results": {"notes": ["Every transition is moved up by 1.07 eV, which makes the least direct gap 6.32 eV, as in HSE06. The band gap in HSE06 is 6.24 eV, and without phonons nothing is absorbed between the two.", "The transition across r²SCAN's least direct gap, at Γ, is forbidden or nearly so: its Kane energy 2|p|²/m is under 0.01 eV. The first transition at that point whose mean Kane energy is 1 eV or more lies 1.35 eV higher.", "Direct absorption that is under 1 per μm, but can still matter in a thick piece, begins at the least direct gap of 6.32 eV.", "Some polarisation reaches 1 per μm at 7.17 eV, and at 7.52 eV all of them do, a spread of 0.34 eV. By axis, it is first reached at 7.17 eV across c and 7.52 eV along c.", "Up to 13 eV, the mean ε₂, smoothed by 0.1 eV, has peaks of 2.5 at 10.2 eV and 3.1 at 11.0 eV."]}, "run_times": {"this_property": ["HSE06 single point with band energies (12 atoms, 25 k-points, bands at 3 k-points): 13 s on 16 vCPUs (Intel Xeon).", "r²SCAN single point with independent-particle optics (12 atoms, 108 k-points, 88 bands, k·p interpolation between the k-points): 71 s on 4 vCPUs (Intel Xeon).", "r²SCAN single point with independent-particle optics (12 atoms, 108 k-points, 1 k-point for the optics, 31 empty bands): 30 s on 4 vCPUs (Intel Xeon).", "Together these used 10 vCPU-minutes."]}}